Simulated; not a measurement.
{"fragment": "CH3C(CH2)NC(CH3)N", "formula": "C5H8N2", "face": "Cu(111)", "about": "Part of a network of reactions for the thermal atomic layer deposition of Cu on itself. The slab was cut from the crystal at rev-vdW-DF2's lattice (a = 3.608 Å), and is 6.2 Å thick, with its lowest 50% of atoms held. In rev-vdW-DF2's tests of this slab with Cl, CO and an adatom, a finer k-mesh than the energies' moved an energy of adsorption by up to 0.02 eV (1.4%), a wider cell (where the site was the same) by 0.03 eV (2.2%), and more held layers by 0.04 eV (3.0%), where the percentages are of those energies' mean size.", "method": "Plane-wave PAW DFT. rev-vdW-DF2 made the structures and vibrations, from starts that learned potentials proposed, and r²SCAN+rVV10, optB88-vdW and RPBE are single points on those structures. optB88-vdW is close kin to rev-vdW-DF2, so their agreement shows little, and RPBE has no dispersion, so it binds large fragments too weakly. A star marks what is adsorbed. Each fragment is alone in its cell on a clean face, where a film that grows is crowded and rough. Energies are electronic, with no zero-point energy unless they say so. The slab is Cu64, with its lowest 32 atoms held, in a cell of 0.90 nm² by 25 Å, with a dipole correction. Its k-mesh is 2×2 shifted for structures and 4×4 shifted for energies, which are extrapolated from a Gaussian smearing of 0.2 eV. Each energy had a search for lower electronic states. rev-vdW-DF2's also tested for a magnet, and the other methods have spin only where it found one. Free molecules and solids were relaxed in rev-vdW-DF2 too, in cells and meshes of their own, and each method has one cutoff for them and the slab. Atoms count as bonded within 1.22 times the sum of their covalent radii plus 0.1 Å, and hollows of different stacking aren't told apart. Wavenumbers are with the slab held still, so by the reduced mass the stretch of a bond to one of its atoms is too low, by up to about half where that atom is much the lighter.", "search": "The learned potential PET-MAD relaxed 112 starts, which were made by docking it at random sites. It then tried 96 changes to the lowest. Another learned potential relaxed 144 more starts. DFT relaxed 5 of the proposed structures.", "known_errors": ["Against 9 binding energies of H, O and small molecules on Ru, Rh and Ir, derived from measurements, the mean absolute error was 0.33 eV (29% of the mean size) in rev-vdW-DF2, 0.49 (43%) in r²SCAN+rVV10, 0.33 (29%) in optB88-vdW and 0.29 (25%) in RPBE. In rev-vdW-DF2, all of them were too strong. RPBE's error is mostly that of NH₃ and two alkanes, which it binds too weakly or not at all. In rev-vdW-DF2, 7 differences between them of over 0.2 eV (0.61 on average) were 25% off, and 100% had the right sign. So rev-vdW-DF2 missed our pass mark (0.2 eV and 25%, with differences under 50% off and 85% right in sign). Trends between faces are barely tested. No measured case had a halogen, a precursor or a large ligand, or was on Mo or a compound.", "A random 75 early fragments were searched again, about three times as hard and from another seed. In rev-vdW-DF2 that found a state over 0.1 eV lower (3% of a mean formation energy) in 6 of them, by at most 0.8 eV. The larger ones among them had had about 50 to 65 starts on PET-MAD, where later ones have 112."], "first_starts_that_became_something_else_on_PET-MAD": {"cyclo[C(CH3)CH2NC(CH3)N]*": 4}, "formation_energy_eV": {"reaction": "5 CH4(g) + 2 NH3(g) → CH3C(CH2)NC(CH3)N* + 9 H2(g)", "rev-vdW-DF2": 5.87, "r²SCAN+rVV10": 6.34, "optB88-vdW": 5.67, "RPBE": 8.01, "range": "2.34 eV, 36% of their mean size (0.67 eV without RPBE)", "signs": "agree"}, "in_rev-vdW-DF2": {"bonded": "N to 1 Cu; N to 3 Cu", "bonds_to_the_slab_Å": {"N9–Cu(s)": [2.04], "N15–Cu(s)": [1.94, 1.95, 1.97]}, "own_bonds_Å": {"C1–C4": 1.34, "C4–C5": 1.5, "C4–N9": 1.41, "N9–C10": 1.33, "C10–C11": 1.5, "C10–N15": 1.35}, "bader_charge_e": -0.84, "bader_charges_e": {"C1": -0.05, "C4": 0.33, "C5": 0.02, "N9": -1.15, "C10": 1.0, "C11": 0.02, "N15": -1.18}, "work_function_eV": {"clean": 5.02, "with_it": 4.19}, "d_band_centre_of_the_bonded_atoms_when_clean_eV": -2.44, "largest_move_of_a_slab_atom_Å": 0.23, "wavenumbers_cm-1": "35 54 77 83 138 142 158 186 242 261 321 392 453 497 544 571 606 702 825 844 905 981 996 1008 1020 1035 1235 1304 1345 1349 1376 1387 1408 1417 1425 1442 1615 2876 2950 2958 3009 3030 3051 3052 3141", "poses_and_their_eV_above_it_on_the_structures_mesh": [["C to 1 Cu; N to 1 Cu; N to 3 Cu", 0.0], ["N to 1 Cu; N to 3 Cu", 0.0], ["C to 1 Cu; N to 1 Cu; N to 3 Cu", 0.09], ["C to 1 Cu; N to 1 Cu; N to 3 Cu", 0.12]], "structure_Å": "C1 0.00 0.00 3.73; H2 -0.77 -0.16 4.49; H3 0.23 1.03 3.45; C4 0.62 -1.04 3.15; C5 0.31 -2.47 3.45; H6 -0.04 -2.99 2.53; H7 -0.48 -2.56 4.21; H8 1.21 -3.01 3.78; N9 1.57 -0.85 2.12; C10 2.71 -0.16 2.28; C11 3.20 0.33 3.62; H12 2.65 -0.12 4.45; H13 4.27 0.11 3.69; H14 3.09 1.42 3.67; N15 3.48 0.09 1.20; Cu(s) 1.06 -1.30 0.20; Cu(s) 3.64 -1.38 -0.06; Cu(s) 2.29 1.01 -0.06; Cu(s) 4.92 0.96 0.22"}, "run_times": ["a search for a fragment's poses with the learned potential PET-MAD (79 atoms): 1,173 s on 16 vCPUs (Intel Xeon).", "relaxations with a learned potential, and not DFT (79 atoms): 28 s on one shared H100.", "rev-vdW-DF2 relaxation of a slab, 6 runs (64 to 79 atoms): 33 to 367 s each on 16 vCPUs (AMD EPYC, Intel Xeon).", "rev-vdW-DF2 single point on a slab, with a search for lower electronic states, 4 runs (64 to 79 atoms): 22 to 442 s each on 16 vCPUs (AMD EPYC, Intel Xeon).", "r²SCAN+rVV10 single point on a slab, with a search for lower electronic states, 2 runs (64 to 79 atoms): 210 to 259 s each on 16 vCPUs (AMD EPYC).", "optB88-vdW single point on a slab, with a search for lower electronic states, 2 runs (64 to 79 atoms): 73 to 143 s each on 16 vCPUs (Intel Xeon).", "RPBE single point on a slab, with a search for lower electronic states, 2 runs (64 to 79 atoms): 50 to 81 s each on 16 vCPUs (AMD EPYC, Intel Xeon).", "rev-vdW-DF2 force constants of an adsorbate by finite differences in the DFT code, 3 runs (79 atoms): 563 to 1,009 s each on 16 vCPUs (AMD EPYC, Intel Xeon)."]}